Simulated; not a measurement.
{"material": "amorphous La₂O₃", "defect": "Lu in place of La", "method": "These results are calculated by density functional theory, in the hybrid HSE06 unless a key names another functional. The film is modelled by 6 periodic cells, with no surface, which were chosen from 9 for a low energy and a wide gap. First the learned potential PET-MAD-S 1.6 quenched them from the melt at about 400 K/ps, with springs to keep hot anions from pairing. r²SCAN then aged each by keeping whichever of over 100 local disturbances lowered it, and r²SCAN+rVV10 relaxed it to zero stress. Plain r²SCAN then relaxed its atoms once more. Each site is a random La atom of a cell. The film only relaxes about the defect, and isn't melted or annealed with it, so an impurity that was there during growth may be bonded otherwise. Our plane-wave PAW DFT code relaxed each charge at fixed volume and spin, first in r²SCAN (500 eV) from distorted starts and from the neighbouring charges' structures, and then in HSE06 (450 eV) from the best of those, at Γ. Spin–orbit coupling and zero-point motion are left out. Charged cells have Kumagai and Oba's correction, and vertical levels that of Gake et al., both in our own code, with the film's dielectric constants from perturbation theory in r²SCAN, at Γ in one to three of its cells.", "known_error": "In our tests, mostly on vacancies, H and main-group guests in oxides and nitrides, a site's thermodynamic level in HSE06 moved by 0.05 eV in VASP at the same structures (root mean square), by 0.2 in a cell four times as large, and by 0.2 with 60% more starts, which moved a mean of six sites by 0.1. Most hardly moved, and a few by 1 eV or more. Those starts moved HSE06's vertical levels by 0.4 eV, and formation energies in both HSE06 and r²SCAN by 0.2, apart from two sites in Si₃N₄. Where we compared them, HSE06's gaps of such cells lay from about 1.5 eV under measured ones (SiO₂ and AlN) to about 1 over (Nb₂O₅), so whether a level near an edge is in a real film's gap isn't settled.", "check_against_measurements": "In HSE06, eleven vertical levels in amorphous oxides were 0.9 eV from measured absorption, photoemission and detrapping energies (root mean square), which misses our bar of 0.6, though an absorption also has the attraction that these leave out. The error in a change was 1.2 eV, against 2.1 for predicting none. HSE06's thermodynamic levels in two silicate glasses failed against redox potentials in melts: under 80% of pairs were in order, and changes were worse than predicting none. A melt compensates each charge and these cells don't, and the errors follow the defect's charge, by about 1 eV for each unit.", "definitions": "A level is the Fermi level at which two relaxed charges are equal in energy, whatever barrier lies between them. A vertical level keeps the atoms of its first charge, and has no attraction between electron and hole. Each method's edges are its own highest filled and lowest empty levels of the same cell with nothing added. They can be tail states, and they and the film's own traps can lie on the miscoordinated atoms that a fast quench leaves. U is the level at which a charge gains an electron less that at which it loses one. It is given only at sites where every carrier is on or beside the defect, and the spin on the Lu changes in both steps with no bond between anions made or broken, so its mean needn't be the difference of the mean levels. A carrier counts as spread if under about half of it lies in a sphere of 15 atoms' volume. So small a cell can't hold a shallow, hydrogen-like state. A state with no unpaired electron is spin-restricted. Each method has its own state of each charge, which is the lowest that it found, except that one with a spread carrier has to be 0.7 eV lower to count, and one with a carrier trapped elsewhere 0.5 eV. Charges that weren't tried can be lower, as the film itself can trap further carriers. A bond is any contact within 0.45 Å of the covalent radii's sum that no third atom bridges at over 80°. Formation energies have the Fermi level at the method's own valence edge, and exchange atoms with hcp Lu and double hcp La. They leave out what the glass itself gained, where undoing the defect shows a gain. If the Lu held all the change, its formal valence would be the charge plus 3. An atom's spin or share is that in its Voronoi cell.", "charges_tried": ["+1", "0", "−1"], "site": "5 of 6", "place_angstrom": [6.52, 2.39, 9.13], "bonds_of_the_La_that_was_there_in_r2scan": "O at 2.30, O at 2.39, O at 2.51, O at 2.53, O at 2.57, O at 2.59, O at 2.83 Å", "the_host_cells_atoms_by_number_of_bonds_in_r2scan": {"La": {"5": 8, "6": 17, "7": 15, "8": 2}, "O": {"3": 3, "4": 47, "5": 12, "6": 1}}, "structure_before_relaxing_made_from_the_r2scan_host": {"lattice_angstrom": [[12.421, 0.421, 0.186], [0.425, 12.312, 0.241], [0.185, 0.238, 12.143]], "positions_angstrom": {"La1": [4.16, 7.69, 5.84], "La2": [9.65, 11.9, 9.86], "La3": [10.95, 7.91, 4.19], "La4": [7.41, 8.99, 4.88], "La5": [1.46, 9.87, 4.12], "La6": [0.98, 8.54, 7.6], "La7": [1.62, 6.64, 2.17], "La8": [3.49, 9.17, 10.96], "La9": [10.35, 8.55, 9.67], "La10": [2.48, 11.75, 0.96], "La11": [3.89, 10.97, 7.68], "La12": [0.43, 1.17, 6.45], "La13": [2.88, 1.97, 9.9], "La14": [11.09, 0.85, 3.43], "La15": [5.96, 11.67, 10.76], "La16": [8.38, 11.49, 2.75], "La17": [4.83, 6.02, 12.04], "La18": [8.47, 5.75, 6.68], "La19": [6.88, 8.6, 8.55], "La20": [10.77, 6.17, 0.32], "La21": [4.8, 8.68, 2.32], "La22": [4.47, 5.54, 8.35], "La23": [11.04, 4.44, 4.1], "La24": [4.81, 12.5, 3.65], "La25": [1.34, 4.95, 6.2], "La26": [11.62, 10.38, 1.04], "La27": [1.58, 5.58, 10.2], "La28": [1.01, 11.6, 9.94], "La29": [7.2, 2.44, 3.92], "La30": [7.65, 8.65, 12.23], "La31": [7.83, 6.08, 2.73], "La32": [10.48, 10.85, 6.29], "La33": [9.29, 2.31, 6.63], "La34": [1.57, 3.12, 1.08], "La35": [8.09, 5.39, 10.48], "La36": [11.13, 4.41, 8.86], "La37": [4.08, 2.4, 6.28], "La38": [5.24, 2.47, 0.69], "La39": [7.07, 12.0, 6.69], "La40": [11.02, 2.14, 12.18], "La41": [4.62, 4.96, 3.65], "O42": [3.0, 7.71, 3.79], "O43": [6.21, 4.19, 10.94], "O44": [0.93, 1.55, 11.61], "O45": [8.65, 6.51, 12.48], "O46": [6.22, 6.57, 7.38], "O47": [10.91, 5.13, 6.61], "O48": [0.17, 11.58, 5.33], "O49": [8.94, 6.93, 8.77], "O50": [10.26, 6.12, 2.58], "O51": [5.58, 9.43, 6.55], "O52": [8.47, 3.92, 8.38], "O53": [4.4, 3.28, 8.46], "O54": [2.92, 3.92, 11.28], "O55": [3.86, 4.99, 5.91], "O56": [12.84, 6.0, 4.26], "O57": [6.54, 7.21, 10.6], "O58": [2.16, 9.82, 9.03], "O59": [6.74, 2.1, 6.32], "O60": [6.37, 0.97, 2.03], "O61": [1.81, 2.81, 5.64], "O62": [5.86, 7.16, 4.21], "O63": [1.36, 10.24, 11.85], "O64": [5.23, 9.75, 0.22], "O65": [5.13, 9.86, 9.39], "O66": [8.86, 0.67, 4.42], "O67": [4.46, 12.48, 5.9], "O68": [12.52, 8.84, 2.68], "O69": [11.47, 10.37, 8.65], "O70": [3.43, 11.86, 10.85], "O71": [0.65, 5.27, 0.39], "O72": [5.96, 6.87, 1.39], "O73": [3.56, 6.82, 10.21], "O74": [2.58, 9.47, 6.21], "O75": [9.76, 10.01, 4.17], "O76": [1.96, 0.55, 8.1], "O77": [4.83, 2.62, 4.08], "O78": [1.05, 4.01, 8.54], "O79": [11.15, 2.11, 8.19], "O80": [6.52, 4.14, 2.39], "O81": [6.75, 11.35, 4.43], "O82": [8.04, 13.15, 10.68], "O83": [10.39, 4.28, 11.19], "O84": [0.61, 11.32, 2.32], "O85": [4.95, 1.61, 10.93], "O86": [12.11, 9.07, 5.85], "O87": [11.63, 2.87, 2.13], "O88": [8.2, 9.97, 10.22], "O89": [8.64, 4.17, 4.69], "O90": [7.45, 9.22, 2.36], "O91": [10.29, 12.47, 1.75], "O92": [10.29, 8.6, -0.15], "O93": [3.28, 4.7, 1.86], "O94": [2.38, 6.64, 7.57], "O95": [11.16, 2.42, 5.19], "O96": [3.21, 1.4, 1.52], "O97": [11.44, 12.35, 11.29], "O98": [5.79, 12.6, 8.54], "O99": [9.22, 12.53, 7.67], "O100": [3.27, 7.61, 0.82], "O101": [3.46, 10.71, 2.91], "O102": [8.82, 7.14, 4.86], "O103": [11.84, 6.82, 9.96], "O104": [8.43, 9.8, 6.94], "Lu105": [6.52, 2.39, 9.13]}}, "gap_in_hse06_ev": 4.7, "gap_in_r2scan_ev": 3.69, "levels": [{"charges": "+1/0", "above_valence_edge_in_hse06_ev": 0.43, "below_conduction_edge_in_hse06_ev": 4.27, "above_valence_edge_in_r2scan_ev": -0.1, "notes_on_hse06": ["Here the spin changes on the atoms beside the Lu, and hardly on the Lu itself."]}, {"charges": "0/−1", "above_valence_edge_in_hse06_ev": 4.34, "below_conduction_edge_in_hse06_ev": 0.35, "above_valence_edge_in_r2scan_ev": 3.52, "notes_on_hse06": ["Here a carrier lies mainly on the film's atoms beyond the defect's first neighbours at charge −1, in a trap that the film has anyway or that the defect made."]}], "vertical_levels": [{"from_charge": "+1", "to_charge": "0", "above_valence_edge_in_hse06_ev": 2.06, "below_conduction_edge_in_hse06_ev": 2.63}], "states_in_hse06": [{"charge": "+1", "unpaired_electrons": 1, "carriers": "on or beside the defect", "lowest_of_the_charges_tried_at_fermi_levels": "below 0.43 eV", "formation_energy_in_r2scan_ev": 0.11, "correction_included_in_hse06_ev": 0.03, "bonds_of_the_added_Lu": "O at 2.17, O at 2.24, O at 2.25, O at 2.28, O at 2.39, O at 2.43, O at 2.97 Å", "atoms_with_most_spin": [{"atom": "O82", "spin": 0.65, "from_the_added_atom_angstrom": 2.2, "bonds": "Lu at 2.24, La at 2.41, La at 2.63 Å"}, {"atom": "O85", "spin": 0.31, "from_the_added_atom_angstrom": 2.3, "bonds": "Lu at 2.25, La at 2.31, La at 2.36, La at 2.50 Å"}], "other_minima": [{"uncorrected_energy_over_this_in_hse06_ev": -0.31, "unpaired_electrons": 1, "carriers": "some trapped elsewhere in the film"}, {"uncorrected_energy_over_this_in_hse06_ev": -0.15, "unpaired_electrons": 1, "carriers": "some trapped elsewhere in the film"}, {"uncorrected_energy_over_this_in_hse06_ev": -0.06, "unpaired_electrons": 1, "carriers": "some trapped elsewhere in the film"}], "unpaired_electrons_tried_in_either_method": [1], "starts": {"HSE06": 4, "r²SCAN": 9}, "largest_force_ev_per_angstrom": 0.046, "relaxed_positions_of_atoms_that_moved_over_0.15_angstrom": {"La13": [3.02, 1.92, 9.9], "O47": [10.65, 4.98, 6.65], "O52": [8.14, 3.79, 8.44], "O69": [11.32, 10.38, 8.69], "O82": [7.96, 13.36, 10.72], "O85": [5.29, 1.59, 10.9], "O98": [5.85, 12.74, 8.58]}}, {"charge": "0", "unpaired_electrons": 0, "lowest_of_the_charges_tried_at_fermi_levels": "above 0.43 eV and below 4.34 eV", "formation_energy_in_r2scan_ev": 0.0, "bonds_of_the_added_Lu": "O at 2.15, O at 2.22, O at 2.26, O at 2.28, O at 2.35, O at 2.55 Å", "unpaired_electrons_tried_in_either_method": [0], "starts": {"HSE06": 2, "r²SCAN": 9}, "largest_force_ev_per_angstrom": 0.013, "relaxed_positions_of_atoms_that_moved_over_0.15_angstrom": {"O47": [10.66, 5.01, 6.65], "O52": [8.07, 3.83, 8.45], "O59": [6.78, 2.01, 6.17], "O61": [1.87, 2.76, 5.77], "O66": [8.88, 0.7, 4.22], "O82": [8.0, 13.23, 10.47], "O98": [5.72, 12.76, 8.55], "O99": [9.32, 12.51, 7.55], "Lu105": [6.38, 2.49, 9.38]}}, {"charge": "−1", "unpaired_electrons": 1, "carriers": "some trapped elsewhere in the film", "lowest_of_the_charges_tried_at_fermi_levels": "above 4.34 eV", "formation_energy_in_r2scan_ev": 3.53, "correction_included_in_hse06_ev": 0.09, "bonds_of_the_added_Lu": "O at 2.14, O at 2.21, O at 2.26, O at 2.28, O at 2.34, O at 2.54 Å", "atoms_with_most_spin": [{"atom": "La40", "spin": 0.15, "from_the_added_atom_angstrom": 5.5, "bonds": "O at 2.38, O at 2.39, O at 2.44, O at 2.51, O at 2.65 Å"}, {"atom": "La29", "spin": 0.13, "from_the_added_atom_angstrom": 5.6, "bonds": "O at 2.36, O at 2.40, O at 2.42, O at 2.44, O at 2.49, O at 2.55 Å"}], "unpaired_electrons_tried_in_either_method": [1], "starts": {"HSE06": 2, "r²SCAN": 9}, "largest_force_ev_per_angstrom": 0.016, "relaxed_positions_of_atoms_that_moved_over_0.15_angstrom": {"La36": [11.2, 4.54, 8.77], "O47": [10.77, 5.1, 6.56], "O49": [9.1, 6.71, 8.82], "O52": [8.07, 3.8, 8.44], "O59": [6.77, 1.96, 6.13], "O79": [11.11, 2.29, 8.15], "O82": [7.98, 13.24, 10.51], "O83": [10.55, 4.41, 11.1], "O87": [11.83, 2.83, 2.12], "O89": [8.56, 4.14, 4.82], "O91": [10.37, 12.26, 1.75], "O94": [2.53, 6.69, 7.45], "O103": [12.18, 7.22, 9.45], "Lu105": [6.38, 2.47, 9.37]}}]}